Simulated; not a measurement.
{"formula": "KCu(CO3)F", "space_group": "Pmc2_1", "property": "electric field gradients and quadrupole couplings", "method": {"name": "r²SCAN+U (U = 3 eV on Cu)", "program": "dft", "known_error": "In our tests on 74 crystals, none a known magnet or with a U, 83 quadrupole couplings lay typically 10% from the measured ones, but small ones can be far off, and in four salts with nearly degenerate d orbitals Fe's Mössbauer splittings were mostly 1.6 to 3 times too large."}, "notes": ["The gradients are for atoms at rest. Vzz is the tensor's principal value of largest size. A coupling is the size of eQVzz/h, for the isotope's tabulated quadrupole moment Q (Stone, IAEA, INDC(NDS)-0833, 2021). A site's number counts its element's sites in the structure's order.", "The gradients are those of the magnetic state, whose order, uneven filling of the orbitals or slight distortion can give a site a gradient or an asymmetry that the structure's symmetry forbids. Where it makes a site's atoms differ, the largest is given. An NQR line leaves out the hyperfine field of that order, which would split it.", "The remaining notes are on the crystal's structure and ground state.", "In our tests on ten oxides and oxychlorides of divalent Cu, the gap in r²SCAN with a U missed measured ones by 0.4 eV on average, and was from 1.0 too narrow to 0.4 too wide.", "r²SCAN+U can choose the wrong magnetic order, or give one to a crystal that really has none."], "caution": "Some of these results are doubtful; see the notes after them.", "values": {"sites": {"K": {"Vzz_1e21_V_per_m2": -1.95, "asymmetry": 0.66, "isotope": "39K", "quadrupole_coupling_size_MHz": 2.85, "highest_NQR_line_MHz": 1.52}, "Cu": {"Vzz_1e21_V_per_m2": -16.4, "asymmetry": 0.33, "Vzz_axis": "at 85° to its shortest bond (to O)", "isotope": "63Cu", "quadrupole_coupling_size_MHz": 87.0, "highest_NQR_line_MHz": 44.3}, "C": {"Vzz_1e21_V_per_m2": 2.81, "asymmetry": 0.28}, "O1": {"Vzz_1e21_V_per_m2": 12.4, "asymmetry": 0.3, "isotope": "17O", "quadrupole_coupling_size_MHz": 7.7, "highest_NQR_line_MHz": 2.27}, "O2": {"Vzz_1e21_V_per_m2": 11.3, "asymmetry": 0.86, "isotope": "17O", "quadrupole_coupling_size_MHz": 7.0, "highest_NQR_line_MHz": 1.89}, "O3": {"Vzz_1e21_V_per_m2": 11.9, "asymmetry": 0.16, "isotope": "17O", "quadrupole_coupling_size_MHz": 7.38, "highest_NQR_line_MHz": 2.2}, "F": {"Vzz_1e21_V_per_m2": 13.5, "asymmetry": 0.21}}}, "structure": {"cell": {"a": 3.988, "b": 5.007, "c": 8.982}, "sites": [["K", "2a", 0, 0.2104, 0], ["Cu", "2b", 0.5, 0.2856, 0.3446], ["C", "2b", 0.5, 0.2829, 0.664], ["O", "2b", 0.5, 0.1441, 0.543], ["O", "2b", 0.5, 0.1678, 0.7894], ["O", "2b", 0.5, 0.4585, 0.1536], ["F", "2a", 0, 0.3093, 0.3509]], "relaxed_in": "r²SCAN+U (U = 3 eV on Cu)", "starting_structure": "a measured one from the Crystallography Open Database"}, "ground_state": {"method": "r²SCAN+U", "program": "dft", "energy_above_hull_meV_per_atom": 0, "magnetic_order": "antiferromagnetic"}, "notes_on_the_results": {"notes": ["By Löwdin's projections, Cu's d orbitals hold 9.24 electrons, and dxy + dx²−y² − (dxz + dyz)/2 − dz² is −0.67, with z along the axis of Vzz. These counts move charge from anions to cations, so they compare only between sites with like neighbours, and to about 0.03 electron. A positive imbalance makes Vzz more positive, but uneven p orbitals, which aren't counted, often outweigh it.", "Where the asymmetry is near 1, Vzz's sign and axis say little.", "The remaining notes are on the crystal's structure and ground state.", "The electrons with a U may settle in several states, and this is the lowest that a search found in this cell."]}, "run_times": {"this_property": ["r²SCAN+U single point with electric field gradients (28 atoms, 108 k-points, spin-polarised): 33 s on 16 vCPUs (AMD EPYC).", "r²SCAN+U single point (28 atoms, 108 k-points, spin-polarised): 40 s on 16 vCPUs (AMD EPYC).", "Together these used 19 vCPU-minutes."]}}